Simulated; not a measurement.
{"formula": "Ba3Si2As4", "space_group": "C2/c", "property": "large polarons", "method": {"name": "r²SCAN+rVV10, by Fröhlich's model and Feynman's solution of it, from the band masses, the Born charges and the vibrations at Γ, with the response to a field in r²SCAN", "program": "dft", "known_error": "In our tests on six simple semiconductors and halides, the electrons' coupling lay within 20% of the value that follows from measurements in five (listed by Devreese, arXiv:cond-mat/0004497) and was half of it in CuCl (whose measured phonon we took from memory), and holes, edges of d or f bands and compounds of Pb, Bi or Po weren't tested."}, "notes": ["Spin–orbit coupling is left out. Where an edge is made of the levels of As, other than s levels, it can change that carrier's mass severalfold, and the other values change with the mass.", "Masses are in electron masses, at the polar phonons' energy from each band edge, and α is the Fröhlich coupling. The model leaves out short-range forces, which can trap a carrier whatever its α.", "Here k is in the reciprocal vectors of the cell that is given."], "caution": "Some of these results are doubtful; see the notes after them.", "values": {"electron_frohlich_coupling": 1.24, "electron_polaron_binding_meV": 22, "electron_polaron_mass_m_e": 0.53, "hole_frohlich_coupling": 2.25, "hole_polaron_binding_meV": 40, "hole_polaron_mass_m_e": 2.4, "mean_longitudinal_polar_phonon_meV": 18}, "structure": {"cell": {"a": 9.566, "b": 17.481, "c": 7.718, "beta": 122.58}, "sites": [["Ba", "4e", 0, 0.0565, 0.25], ["Ba", "4e", 0, 0.5659, 0.25], ["Ba", "4e", 0, 0.8097, 0.25], ["Si", "8f", 0.148, 0.3186, 0.3435], ["As", "8f", 0.2394, 0.4276, 0.2545], ["As", "8f", 0.2455, 0.198, 0.2945]], "relaxed_in": "r²SCAN+rVV10", "starting_structure": "a measured one from the Crystallography Open Database"}, "ground_state": {"method": "r²SCAN+rVV10", "program": "dft", "energy_above_hull_meV_per_atom": 0, "magnetic_order": "none"}, "notes_on_the_results": {"notes": ["ε∞ is 8.65 and ε₀ is 18.1, and 1/ε∞ − 1/ε₀, as a mean over directions, is 0.0600. The longitudinal polar modes that screen most lie between 9 and 44 meV. One mean stands for them only roughly.", "Electrons, at Γ: the conductivity mass is 0.41, and α uses ⟨√m⟩² = 0.47. Summed over the polar modes, α is 1.24, and with a mean phonon of 17 meV the length √(ħ/2mω) is 21.7 Å. The polaron is bound by 21.7 meV, and its mass is 0.53. With the band's anisotropy, the coupling is taken to add to the polaron's mass as α = 1.41 would in a round band. By direction and band, the masses run from about 0.28 to 1.8 or more, so one mass stands for them only roughly.", "Holes, at a point near k = (0.33, 0, −0.49): the conductivity mass is 1.5, and α uses ⟨√m⟩² = 1.6. Summed over the polar modes, α is 2.25, and with a mean phonon of 17 meV the length √(ħ/2mω) is 11.6 Å. The polaron is bound by 40.4 meV, and its mass is 2.4. By direction and band, the masses run from about 0.94 to 2.8 or more, so one mass stands for them only roughly.", "With so narrow a calculated gap, ε∞ and a light band's mass can be far off, and the polarons' values with them.", "The remaining notes are on the crystal's structure and ground state.", "At its size, the gap in r²SCAN+rVV10 is typically 20 to 40% too narrow, by our tests, and can be under half the real one."]}, "run_times": {"this_property": ["r²SCAN+rVV10 finite-difference Γ-point phonons with their ground state (18 atoms, 48 k-points): 4.7 min on 16 vCPUs (AMD EPYC).", "r²SCAN DFPT permittivity and Born charges with their ground state (18 atoms, 48 k-points, further k-points of its own for the field's response): 7 s on one H100 GPU.", "r²SCAN+rVV10 single point with band energies, 4 runs (18 atoms, 3×3×3 k-mesh): from 8 s (bands at 6 k-points) to 35 s (bands at 197 k-points) on 16 vCPUs (AMD EPYC), summing to 79 s.", "r²SCAN+rVV10 single point with band energies (18 atoms, 3×3×3 k-mesh, bands at 1 k-point): 11 s on 4 vCPUs (AMD EPYC).", "Together these used 97 vCPU-minutes and 7 s of an H100."]}}